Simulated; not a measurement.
{"formula": "Na2O2", "space_group": "P-62m", "property": "relaxed structure and ground state", "method": {"name": "revPBE+D3", "program": "dft", "in_general": "The crystal is relaxed with density functional theory in a plane-wave PAW code, using revPBE+D3, with spin. That is revPBE, a GGA functional, with the D3(BJ) correction for dispersion forces. DFT starts from a learned potential's guess (PET-MAD or PET-OMat) where that lies near the starting structure, and from the starting structure too where the guess goes far. A few collinear magnetic orders are tried wherever a moment survives, and the relaxation keeps the starting symmetry unless such an order lowers it. All this is at 0 K, for perfectly ordered crystals, without zero-point energy, spin–orbit coupling or a Hubbard U."}, "notes": ["Its formula, as written here, counts as 2 formula units."], "values": {"volume_Å3_per_atom": 12.29, "density_g_per_cm3": 2.63, "formation_energy_eV_per_atom": -1.149, "band_gap_eV": 2.0, "least_direct_gap_eV": 2.44, "magnetic_order": "none"}, "structure": {"cell": {"a": 6.191, "c": 4.442}, "sites": [["Na", "3f", 0.2981, 0, 0], ["Na", "3g", 0.6317, 0, 0.5], ["O", "2e", 0, 0, 0.3281], ["O", "4h", "1/3", "2/3", 0.1744]], "relaxed_in": "revPBE+D3", "starting_structure": "a measured one from the Crystallography Open Database", "before_relaxation": {"space_group": "P-62m", "cell": {"a": 6.22, "c": 4.47}, "sites": [["Na", "3f", 0.276, 0, 0], ["Na", "3g", 0.634, 0, 0.5], ["O", "2e", 0, 0, 0.333], ["O", "4h", "1/3", "2/3", 0.167]]}}, "measured": ["Measured at an unlisted temperature: a = 6.220 Å and c = 4.470 Å (Tallman et al., Journal of the American Chemical Society 79, 2979, 1957; COD 4124685). The relaxed volume is 1.6% smaller. In the measured cell, the relaxed fractional coordinates put every atom within 0.14 Å of its measured place. One O atom's nearest O in the measured crystal lies at 1.49 Å, and in the relaxed one those two lie 1.55 Å apart. Either the calculation or the measurement may be at fault, since published coordinates are often much less sure than the cell."], "notes_on_the_results": {"notes": ["Relaxed Na₂O₂ (its formula unit is taken as NaO): space group P-62m, 12 atoms in the primitive cell, 12.29 Å³ per atom, 2.63 g/cm³", "Neighbours: Na1 has 6 O (4 at 2.31 and 2 at 2.35 Å). Na2 has 6 O (2 at 2.40 and 4 at 2.44 Å). O1 has 1 O at 1.53 Å and 6 Na (3 at 2.35 and 3 at 2.40 Å). O2 has 1 O at 1.55 Å and 6 Na (3 at 2.31 and 3 at 2.44 Å). The shortest Na–Na distance is 3.03 Å.", "DFT ends in this structure both from the starting structure and from a learned potential's guess.", "Formation energy: −1.149 eV per atom, from bcc Na (space group Im-3m) and O₂ molecules.", "Magnetism: no moments survive from a start with parallel spins.", "Band gap (revPBE+D3): 2.00 eV, indirect, from Γ to A. The least direct gap is 2.44 eV, at A."]}, "run_times": {"this_calculation": ["revPBE+D3 single point, 3 runs (12 atoms): from 5 s (324 k-points) to 9 s (80 k-points, spin-polarised) on 4 vCPUs, summing to 23 s.", "revPBE+D3 relaxation, 2 runs (12 atoms, 80 k-points): 5 s (6 steps) and 5 s (5 steps) on 4 vCPUs (AMD EPYC).", "revPBE+D3 single point with band energies, 2 runs (12 atoms, 80 k-points): 6 s (bands at 6 k-points) and 7 s (bands at 69 k-points) on 4 vCPUs.", "s-dftd3, D3 dispersion energies at several volumes (12 atoms): 1 s on 4 vCPUs (AMD EPYC).", "Together these used 3.1 vCPU-minutes."]}}